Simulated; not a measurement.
{"formula": "Li2PoBr6", "space_group": "P-31m", "property": "orbital make-up of the electronic states", "method": {"name": "r²SCAN+rVV10, with Löwdin's projections of the states", "program": "our DFT code", "known_error": "In our tests on 61 crystals, our DFT code and VASP agreed within 0.05 eV on a centre and 1 point on a share nine times in ten, but another choice of orbitals often changes a share by 10 to 60% of itself, and typically moves a centre by 0.1 eV, or by 0.3 for an early metal's d and 0.7 for a metal's p."}, "notes": ["Our DFT code projects the states on free atoms' orbitals, made orthogonal by Löwdin's method, and our own script averages over energy, so counts and shares are approximate.", "A shell's centre is the mean energy of the middle 80% of its filled states, over all its element's atoms, and its marks are the means around their 10% and 90% points. Its count includes its share of the bonds, so a formally empty shell has one too.", "Energies are from the valence-band top, and states are counted down to −17 eV. A shell may have gaps between its marks, so its centre is a mean and needn't be a level. Weight in a distant band can pull a mark far out, and the centre too.", "The shares of the highest filled and the lowest empty state are means over any states that are degenerate with them. Those within 0.3 eV can differ, since a flatter band nearby can outweigh that state.", "The rest of the states lies in shells that aren't named, such as most elements' outer s, or in no orbital, as between the atoms. Most metals' empty p shells aren't projected on, so their neighbours' counts and shares take in part of that weight.", "These states are calculated without spin–orbit coupling, which would split Br 4p and Po 6p.", "The remaining notes are on the crystal's structure and ground state.", "Nearly all the compounds of Po from which the hull is built are copies of like elements' compounds, so a missing competing phase is likelier than usual.", "Without spin–orbit coupling, the gap in r²SCAN+rVV10 of a compound of Pb, Bi or Po can be far wider than the real one, as it is in PbTe and Bi₂Te₃.", "With spin–orbit coupling a gap in r²SCAN+rVV10 is usually too narrow, so it needn't be nearer the real one than the gap without."], "values": {"filled_shells": {"Po 6p": {"electrons_per_atom": 2.7, "centre_eV": null, "lower_mark_eV": null, "upper_mark_eV": -3.3}, "Br 4p": {"electrons_per_atom": 5.4, "centre_eV": -1.3, "lower_mark_eV": -3.3, "upper_mark_eV": -0.3}}, "shares_within_0.3_eV_of_the_valence_band_top_percent": {"Br 4p": 95, "the rest": 5}, "shares_within_0.3_eV_of_the_conduction_band_bottom_percent": {"Po 6p": 53, "Br 4p": 40, "the rest": 7}, "shares_of_the_highest_filled_state_percent": {"Br 4p": 90, "the rest": 10}, "shares_of_the_lowest_empty_state_percent": {"Po 6p": 54, "Br 4p": 37, "the rest": 8}}, "structure": {"cell": {"a": 6.79, "c": 6.302}, "sites": [["Li", "2c", "1/3", "2/3", 0], ["Po", "1a", 0, 0, 0], ["Br", "6k", 0.3385, 0, 0.2473]], "relaxed_in": "r²SCAN+rVV10", "starting_structure": "a calculated one, made by putting other elements into a structure from the Materials Project or the Crystallography Open Database, with its cell estimated from like compounds, by learned potentials and a fit to DFT's volumes"}, "ground_state": {"method": "r²SCAN+rVV10", "program": "our DFT code", "energy_above_hull_meV_per_atom": 0, "magnetic_order": "none"}, "notes_on_the_results": {"notes": ["Part of Po 6p lies far down, among the s bands, which pull its lower mark down to −11.3 eV, and can pull its centre too, which comes out at −4.32 eV, so neither is given as a value."]}, "run_times": {"this_property": ["Our DFT code, r²SCAN+rVV10 single point with density of states (9 atoms, 100 k-points, 900-point k-mesh for the density of states): 7 s on 16 vCPUs (AMD EPYC)."]}}